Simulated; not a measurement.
{"step": "H in the O vacancy → the vacancy + H on a nearby anion, in a cell of charge +1", "site": "a vacancy of O", "place": "0.3 Å into the amorphous In₂O₃ from interface 2, amorphous In₂O₃ over amorphous HfO₂", "stack": "amorphous HfO₂ on amorphous In₂O₃", "series": ["the reactions of one O vacancy (at O182, a vacancy of O) in a stack of amorphous HfO₂ on amorphous In₂O₃, by the reagent", "the step H in the O vacancy → the vacancy + H on a nearby anion, in a cell of charge +1, at the O vacancy of amorphous HfO₂ in a stack of amorphous HfO₂ on amorphous In₂O₃, by its depth at interface 2, amorphous In₂O₃ over amorphous HfO₂"], "model": "The clean cell has 250 atoms and is 11.0 × 11.0 Å in the plane. It repeats 14 Å of amorphous In₂O₃ and 12 Å of amorphous HfO₂, with no vacuum. The periodic stack has 14 Å of amorphous In₂O₃ and 12 Å of amorphous HfO₂, with two abrupt interfaces and no hydrogen. Both glasses were melted and quenched together, with walls to keep their cations from mixing, on the learned potential NEP89, and then annealed on the learned potential PET-MAD, while a restraint kept the layers from polarising along the normal. This one was chosen from 8 that r²SCAN relaxed, by their energies, gaps, built-in fields and odd coordinations. r²SCAN aged it by keeping whichever of 420 local disturbances lowered it without ordering the glass further, and relaxed its atoms and its period at a fixed area. It is one model of many possible local structures.", "method": "Plane-wave PAW DFT in our DFT code, with waves that fade out about a cutoff of 510 eV and end at 561, the one k-point (¼, ¼, ¼) and 0.01 eV of Gaussian smearing. A model of springs sketched routes for this step, with its possible partners and the sides from which they meet. A learned potential followed those, and proposed 4 routes. The meta-GGA r²SCAN took a single point at each one's top, and relaxed the ends of the lowest 3, with all atoms free in a fixed lattice. It ran a climbing-image nudged elastic band of five inner images on 3 of them, and the one with about the lowest top is given, with a preference for the named bonds and for low ends. The screened hybrid HSE06 then relaxed that route's ends and band again. The values in the double range-separated hybrid HISS are single points on HSE06's structures. A charge's periodic images are removed by this study's own solution of Komsa and Pasquarello's model for layered dielectrics. A band edge is the bulk's in the same functional, lined up by the potential in its layer. Every functional's start, top and end were solved with a search for lower electronic states. This is one step at one site of one model, and another mechanism can be lower. The energies have no vibrations, tunnelling or temperature.", "known_errors": "Against 10 measured activation energies of H₂'s reaction with dangling bonds and of the H's loss, with zero-point terms, HSE06 was 0.35 eV off on average (16% of their size). That missed our marks, but beat predicting no change between like cases. The others' mean misses were: HISS 0.36 eV (17%), r²SCAN 0.39 eV (18%). At the Si and Ge of a channel, its barriers counted from H₂ in the gas were on average 0.33 eV too low (21%), and its energies to free an H atom 0.48 eV too high (18%). Some of the measured barriers count from H₂ dissolved in the oxide, which could move that first error by 0.1 eV (6%) either way. Those are all in Si, SiGe, SiC or SiO₂, and no other material's, passivant's or step's energy was checked. In 162 cases drawn at random, a wider search from another seed found a top over 0.1 eV lower in r²SCAN for 11, by up to 1.05 eV (65% of its barrier). In 124 cases, VASP's r²SCAN barrier on the same structures differed by 0.01 eV on average (0.9%).", "notes": ["In r²SCAN another route's end, with the products placed otherwise, lies 0.52 eV under this one's, so the barrier from there is that much higher.", "The two paths differ in whether In35–O101 and In33–O242 change, so some of the functionals' spread may come from that."], "conventions": "The reaction energy is the end's less the start's. Each is this route's own local minimum, with the reactants or the products side by side, and their lowest form can lie well under it. Atoms keep their numbers in the clean stack, but for added ones and the site's own H, which follow those, and z runs across the layers. Each near atom is given in one periodic image, so a bond may cross the cell's edge. An IAO charge is an atom's charge in our DFT code's intrinsic atomic orbitals. This thin cell's gap is wider than the bulk's, so it can hold a carrier on atoms that it would leave in a thick layer.", "bonds_in_HSE06": {"broken": ["In25–H251", "Hf159–H251"], "formed": ["O184–H251"]}, "barrier_eV": {"HSE06": 1.42, "HISS": 1.79, "r²SCAN": 1.31}, "reverse_barrier_eV": {"HSE06": 0.79, "HISS": 0.93, "r²SCAN": 0.62}, "reaction_energy_eV": {"HSE06": 0.63, "HISS": 0.86, "r²SCAN": 0.69}, "agreement_of_the_functionals": {"spread_of_the_barrier": "0.48 eV, or 34% of HSE06's barrier", "all_give_the_reaction_energy_one_sign": true}, "paths": {"HSE06": {"distance_along_it_angstrom": [0.0, 0.7, 1.43, 2.24, 2.97, 3.82, 4.67], "uncorrected_energy_eV": [0.0, 0.07, 0.33, 1.43, 0.79, 0.69, 0.63], "lengths_angstrom": {"In25–H251": [1.91, 1.9, 1.92, 2.27, 2.77, 3.16, 3.53], "In33–H251": [2.64, 2.27, 2.05, 2.11, 2.25, 2.33, 2.37], "Hf152–H251": [2.98, 3.16, 3.08, 2.67, 2.6, 2.76, 3.01], "Hf159–H251": [2.37, 2.55, 3.0, 3.53, 4.07, 4.56, 4.95], "O184–H251": [2.83, 2.71, 2.37, 1.38, 0.98, 0.97, 0.99]}}, "r²SCAN": {"distance_along_it_angstrom": [0.0, 0.73, 1.33, 2.23, 2.94, 3.72, 4.6], "uncorrected_energy_eV": [0.0, 0.09, 0.23, 1.31, 0.74, 0.69, 0.68], "lengths_angstrom": {"In25–H251": [1.9, 1.91, 1.93, 2.31, 2.79, 3.09, 3.49], "In33–O242": [2.9, 2.84, 2.77, 2.73, 2.66, 2.58, 2.49], "In33–H251": [2.52, 2.15, 2.0, 2.06, 2.22, 2.3, 2.37], "In35–O101": [2.47, 2.54, 2.5, 2.4, 2.35, 2.46, 2.94], "Hf152–H251": [2.99, 3.2, 3.15, 2.69, 2.61, 2.75, 3.01], "Hf159–H251": [2.32, 2.58, 2.92, 3.57, 4.09, 4.52, 4.94], "O184–H251": [2.66, 2.65, 2.45, 1.39, 0.99, 0.97, 0.99]}}}, "hydrogen's_vibrations_in_r²SCAN": {"moving_atoms_with_all_others_held": ["H251"], "harmonic_modes_per_cm": {"start": [622, 853, 1278], "top": ["1338i", 881, 1006], "end": [819, 1063, 3068]}, "zero_point_energy_to_add_eV": {"barrier": {"H": -0.054, "D": -0.038}, "reverse_barrier": {"H": -0.19, "D": -0.134}, "reaction_energy": {"H": 0.136, "D": 0.096}}}, "rates": {"about": "Estimates as (kT/h) exp(−barrier/kT), with any zero-point term above, and with no entropy or tunnelling. They are for atoms that already lie as at that end, so the supply of a reactant isn't in them. A barrier under 0.15 eV has none, nor has a path with no top between its ends, or an end that is held or that lies over a dip. The isotope ratio is from the harmonic partition functions of the modes above. An error of 0.1 eV is a factor of 18 at 125 °C, and of 6 at 400 °C.", "forward at 125 °C": {"log10_per_second": {"HSE06": -4.4, "HISS": -9.1, "r²SCAN": -3.0}, "spread_in_decades": 6.1, "rate_over_that_with_D_for_every_moving_H": 1.7}, "forward at 400 °C": {"log10_per_second": {"HSE06": 2.9, "HISS": 0.1, "r²SCAN": 3.7}, "spread_in_decades": 3.6, "rate_over_that_with_D_for_every_moving_H": 1.5}, "reverse at 125 °C": {"log10_per_second": {"HSE06": 5.3, "HISS": 3.6, "r²SCAN": 7.5}, "spread_in_decades": 3.9, "rate_over_that_with_D_for_every_moving_H": 5.1}, "reverse at 400 °C": {"log10_per_second": {"HSE06": 8.7, "HISS": 7.6, "r²SCAN": 9.9}, "spread_in_decades": 2.3, "rate_over_that_with_D_for_every_moving_H": 2.6}}, "electrons_in_HSE06": {"gap of amorphous In₂O₃, eV": 2.04, "start": {"iao_charges": {"H251": -0.26, "In25": 1.05, "In33": 1.21, "Hf159": 1.54, "Hf152": 1.55, "O184": -0.84}}, "top": {"iao_charges": {"H251": 0.09, "In25": 0.89, "In33": 1.04, "Hf159": 1.55, "Hf152": 1.56, "O184": -0.82}, "localised orbitals over the valence edge of amorphous In₂O₃": [{"eV": 1.44, "spin": "both", "filling": 1.0, "largest_shares": {"H251": 0.23, "O184": 0.18, "In25": 0.1, "O80": 0.07}}]}, "end": {"iao_charges": {"H251": 0.36, "In25": 0.73, "In33": 0.93, "Hf159": 1.54, "Hf152": 1.55, "O184": -0.78}, "localised orbitals over the valence edge of amorphous In₂O₃": [{"eV": 1.64, "spin": "both", "filling": 1.0, "largest_shares": {"In25": 0.25, "In33": 0.14, "O80": 0.08, "O110": 0.05}}, {"eV": 5.0, "spin": "both", "filling": 0.0, "largest_shares": {"In33": 0.1, "In25": 0.05, "In6": 0.03, "O101": 0.03}}]}}, "ends_in_HSE06": {"start": [{"atom": "H251", "bonds_angstrom": {"In25": 1.908, "Hf159": 2.373}, "bond_angles_degrees": [102.4]}, {"atom": "In25", "bonds_angstrom": {"H251": 1.908, "O53": 2.114, "O63": 2.159, "O77": 2.177, "O80": 2.189, "O192": 2.226}}, {"atom": "In33", "bonds_angstrom": {"O110": 1.995, "O189": 2.024, "O101": 2.084, "O92": 2.198}, "bond_angles_degrees": [82.6, 84.4, 85.4, 102.0, 126.9, 127.9]}, {"atom": "Hf159", "bonds_angstrom": {"O178": 1.987, "O175": 2.064, "O242": 2.082, "O192": 2.13, "O221": 2.193, "O181": 2.265, "H251": 2.373}}, {"atom": "Hf152", "bonds_angstrom": {"O100": 1.934, "O228": 2.039, "O65": 2.061, "O184": 2.072, "O62": 2.105}}, {"atom": "O184", "bonds_angstrom": {"Hf152": 2.072, "In35": 2.209, "Hf138": 2.262}, "bond_angles_degrees": [94.4, 101.9, 132.7]}], "end": [{"atom": "H251", "bonds_angstrom": {"O184": 0.987}}, {"atom": "In25", "bonds_angstrom": {"O53": 2.19, "O63": 2.235, "O77": 2.252, "O80": 2.279, "O192": 2.338, "In33": 3.225}}, {"atom": "In33", "bonds_angstrom": {"O110": 2.021, "O189": 2.09, "O101": 2.203, "O92": 2.391, "In25": 3.225}}, {"atom": "Hf159", "bonds_angstrom": {"O178": 1.97, "O175": 2.061, "O192": 2.1, "O242": 2.111, "O221": 2.183, "O181": 2.254}}, {"atom": "Hf152", "bonds_angstrom": {"O100": 1.908, "O228": 1.983, "O65": 2.061, "O62": 2.077, "O184": 2.23}}, {"atom": "O184", "bonds_angstrom": {"H251": 0.987, "Hf152": 2.23, "In35": 2.266, "Hf138": 2.441}, "bond_angles_degrees": [84.8, 93.8, 98.6, 107.0, 129.9, 135.3]}]}, "near_atoms_in_HSE06_angstrom": {"start": {"H251": [-0.2, 0.76, -0.86], "O184": [0.71, -1.68, 0.24], "In33": [-2.08, -0.72, 0.26], "In25": [-0.11, 2.42, 0.07], "O80": [-0.12, 1.38, 2.0], "Hf152": [2.2, -0.99, -1.02], "In16": [1.7, 0.4, 2.03], "O101": [-1.52, -1.34, 2.17], "O77": [1.91, 2.73, -0.69], "O62": [2.94, 0.38, 0.4], "O189": [-2.01, -2.46, -0.78], "O65": [1.27, -2.48, -2.1], "O242": [-2.22, 0.05, -2.55], "O110": [-3.04, 0.96, -0.22], "In35": [0.76, -2.89, 2.09], "Hf159": [-0.76, 1.44, -3.07], "Hf138": [-0.25, -3.29, -1.01], "O192": [-0.28, 3.22, -2.0], "O78": [1.52, -1.28, 3.1], "O175": [0.46, -0.08, -3.74], "O228": [2.88, -0.04, -2.69], "O211": [-0.22, -4.21, 0.77], "O92": [-4.06, -1.49, 0.83], "O100": [3.93, -1.85, -0.94], "Hf167": [4.81, -1.13, -2.84]}, "top, those over 0.1 Å from the start": {"H251": [0.0, 0.0, 0.0], "O184": [0.79, -1.05, 0.42], "In33": [-2.01, -0.62, 0.21], "In25": [-0.18, 2.26, 0.11], "O80": [-0.07, 1.44, 2.18], "Hf152": [2.31, -0.91, -1.0], "O77": [1.83, 2.45, -0.81], "O62": [3.13, 0.41, 0.45], "O65": [1.22, -2.42, -1.89], "O110": [-3.24, 0.95, -0.22], "In35": [0.65, -2.74, 2.1], "Hf138": [-0.39, -3.39, -1.16], "O192": [-0.34, 3.08, -1.98], "O211": [-0.2, -4.11, 0.7]}, "end, those over 0.1 Å from the start": {"H251": [-0.01, -1.28, 0.95], "O184": [0.72, -1.68, 0.41], "In33": [-2.03, -0.49, -0.03], "In25": [-0.18, 2.15, 0.09], "O80": [-0.02, 1.35, 2.22], "In16": [1.84, 0.41, 2.14], "O101": [-1.46, -1.22, 1.97], "O77": [1.86, 2.57, -0.78], "O65": [1.16, -2.42, -1.98], "O110": [-3.44, 0.94, -0.23], "In35": [0.97, -3.07, 2.19], "Hf138": [-0.31, -3.4, -0.99], "O211": [-0.09, -4.29, 0.8], "O100": [3.87, -1.9, -1.02]}}, "other_routes_in_r²SCAN": ["Its top lies 0.32 eV over the given one's.", "Its top lies 0.29 eV over the given one's."], "run_times": ["r²SCAN relaxation in our DFT code (250 atoms): 114 s on 16 vCPUs (AMD EPYC).", "r²SCAN single point with a search for lower states in our DFT code, 4 runs (250 atoms): 163 to 254 s each on 32 vCPUs (AMD EPYC, Intel Xeon).", "sketches of the reaction's routes from a model of springs: 6 s on 2 vCPUs (AMD EPYC).", "searches for saddles and their ends with a learned potential, and not DFT (250 atoms): 43 s on one shared H100.", "r²SCAN single point in our DFT code, 4 runs (250 atoms): 55 to 243 s each on 16 vCPUs (AMD EPYC, Intel Xeon).", "r²SCAN relaxation of a reaction's end in our DFT code, 6 runs (250 atoms): 216 to 541 s each on 16 vCPUs (AMD EPYC, Intel Xeon).", "r²SCAN elastic band in our DFT code, 3 runs (250 atoms): 703 to 969 s each on 32 vCPUs (AMD EPYC, Intel Xeon).", "HSE06 relaxation in our DFT code (250 atoms): 29 s on one H200.", "HSE06 single point with a search for lower states in our DFT code, 4 runs (250 atoms): 55 to 66 s each on one H200.", "HSE06 relaxation of a reaction's end in our DFT code, 2 runs (250 atoms): 18 to 28 s each on one H200.", "HSE06 elastic band in our DFT code (250 atoms): 124 s on one H200.", "HISS single point with a search for lower states in our DFT code, 4 runs (250 atoms): 74 to 83 s each on one H200.", "r²SCAN displacements of hydrogen in our DFT code, 3 runs (250 atoms): 205 to 414 s each on 16 vCPUs (AMD EPYC)."]}